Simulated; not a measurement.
{"formula": "C4H4BrN2NaO3", "space_group": "C2/c", "property": "point defect", "of": {"defect": "F on O's site", "site": ["O", "8f", 0.1535, 0.3596, 0.8571]}, "method": {"name": "DD-RSH-CAM supercell at one k-point, with the atoms held where r²SCAN+rVV10 left them after a search in PBEsol, and corrected for its size", "program": "VASP 6.6.1, with our DFT code for the band gap and the permittivities, and pydefect 0.10.1 for the correction", "known_error": "Seventeen donors' levels were 0.19 eV from measured ones on average, but the six deeper than 0.1 eV were 0.4 off and the worst 1.7."}, "notes": ["Charges from +3 to −1 were calculated, in a supercell of 180 atoms whose images lie 12.8 Å apart. There, at one mean-value k-point, away from Γ, VASP relaxed 18 defect structures with PBEsol, and then, with r²SCAN+rVV10, the best at each charge that the defect held. A relaxation stops, often at its first step in the second functional, once it is predicted to gain under 4 meV more in the first or 8 meV in the second, and that gain is counted. One that runs out of steps may have up to 50 meV left. The size correction (after Kumagai and Oba) uses a static permittivity of 3.8 to 5.0 by axis. Of three sites it is on the one that is lowest at a charge of +1, by 0.07 and 0.13 eV in PBEsol. Its other charges were started only there, and on another site its levels may differ.", "VASP then ran DD-RSH-CAM on four of the defect's structures and on the perfect cell, with the atoms held. Those are the states that were stable in r²SCAN or might become so, and the hybrid hasn't tested any other charge. The valence-band top is the perfect cell's highest level, moved by r²SCAN's step from its k-point to the true top, and the gap of 6.8 eV is DD-RSH-CAM's by our DFT code. DD-RSH-CAM's share of exact exchange falls from 100% at short range to 37% at long range, which is the inverse of the crystal's electronic permittivity, and is half way between at 0.4 Å.", "Only the nearest neighbours are listed, so longer bonds may be left out.", "In our tests on nine oxides of Zn, Cd or main-group metals, DD-RSH-CAM's gap was always wider than the measured one, by 0.7 eV on average. So this gap may be too wide, and levels may lie nearer one edge or both than is given.", "The remaining notes are on the crystal's structure and ground state.", "The gap in r²SCAN+rVV10 is typically 20 to 30% too narrow, by our tests."], "caution": "Some of these results are doubtful; see the notes after them.", "values": {"host_band_gap_eV": 6.77, "stable_charges": [1, 0, -1], "transition_levels": [{"charges": "+1/0", "above_valence_band_eV": 3.02, "below_conduction_band_eV": 3.75}, {"charges": "0/-1", "above_valence_band_eV": 3.3, "below_conduction_band_eV": 3.48}]}, "structure": {"cell": {"a": 14.031, "b": 7.128, "c": 13.854, "beta": 103.03}, "sites": [["Na", "4e", 0, 0.1212, 0.25], ["Na", "4e", 0, 0.6339, 0.25], ["C", "8f", 0.1132, 0.1022, 0.6157], ["C", "8f", 0.1657, 0.083, 0.4599], ["C", "8f", 0.2135, 0.0473, 0.6699], ["C", "8f", 0.2246, 0.4556, 0.8915], ["O", "8f", 0.0454, 0.1258, 0.6565], ["O", "8f", 0.1535, 0.3596, 0.8571], ["O", "8f", 0.1489, 0.1151, 0.3709], ["N", "8f", 0.101, 0.1347, 0.5164], ["N", "8f", 0.2505, 0.493, 0.9917], ["H", "8f", 0.0377, 0.2005, 0.4791], ["H", "8f", 0.2044, 0.4464, 0.0349], ["H", "8f", 0.2107, 0.0359, 0.2349], ["H", "8f", 0.2483, 0.3221, 0.3021], ["Br", "8f", 0.0847, 0.3701, 0.125]], "relaxed_in": "r²SCAN+rVV10", "starting_structure": "a measured one from the Crystallography Open Database"}, "ground_state": {"method": "r²SCAN+rVV10", "program": "our DFT code", "energy_above_hull_meV_per_atom": 88, "magnetic_order": "none"}, "notes_on_the_results": {"notes": ["As the Fermi level rises through the gap, the defect's charge goes from +1 to 0, then −1. (+1/0) lies 3.02 eV above the valence-band top and 3.75 eV below the conduction-band bottom. (0/−1) lies 3.30 eV above the valence-band top and 3.48 eV below the conduction-band bottom.", "Counting from the valence-band top, the study from r²SCAN+rVV10's energies, in HSE06's gap of 4.5 eV, has (+1/0) at 1.85 eV; (0/−1) at 2.02 eV. That puts (+1/0) 2.62 eV and (0/−1) 2.45 eV below HSE06's conduction-band bottom.", "At a charge of +1, it has 1 C at 1.31 Å, where O had 1 C at 1.21 Å. At a charge of 0, with one unpaired electron and 70% of the atoms' spin on one C, it has 1 C at 1.38 Å, where O had 1 C at 1.21 Å. At a charge of −1, it has 1 C at 1.43 Å, where O had 1 C at 1.21 Å, and lies 0.5 Å off the site, and one H atom has moved 1.7 Å towards the defect's site.", "At a charge of +1, DD-RSH-CAM leaves a force of 2.0 eV/Å, net of any in the perfect cell, on an atom, so that state might gain up to some tenths of an eV by relaxing.", "The remaining notes are on the crystal's structure and ground state.", "Its volume ends 5% smaller than in the measured structure from which it began."]}, "run_times": {"this_property": ["Our DFT code, r²SCAN DFPT permittivity and Born charges with their ground state (60 atoms, 16 k-points, further k-points of its own for the field's response): 52 s on 16 vCPUs (Intel Xeon).", "Our DFT code, RPA@r²SCAN dielectric matrix at one q-point with its ground state (60 atoms, 3 k-points, 2,815 empty bands, 100 eV screening cutoff): 6.0 min on 16 vCPUs (Intel Xeon).", "Our DFT code, DD-RSH-CAM single point (60 atoms, 15 k-points): 3.5 min on 32 vCPUs (Intel Xeon).", "Our DFT code, r²SCAN single point, 2 runs (60 atoms): 8 s (16 k-points) and 14 s (72 k-points) on 16 vCPUs (AMD EPYC).", "Our DFT code, r²SCAN single point with band energies, 3 runs (60 atoms): from 11 s (16 k-points, bands at 6 k-points) to 41 s (36 k-points, bands at 4 k-points) on 16 vCPUs, summing to 77 s.", "Our DFT code, HSE06 single point (60 atoms, 15 k-points): 2.3 min on 32 vCPUs (Intel Xeon).", "Our DFT code, r²SCAN DFPT Γ-point phonons, permittivity and Born charges with their ground state (60 atoms, 16 k-points, further k-points of its own for the field's response): 2.5 min on 16 vCPUs (AMD EPYC).", "pydefect, finite-size charge corrections, 44 runs: 2 to 4 s each on 4 vCPUs, summing to 2.0 min.", "Its runs, timed or not, include those on the perfect crystal, and the semilocal search for the defect's structures."]}}